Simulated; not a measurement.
{"formula": "Ti3Nb2Ga", "space_group": "P-3m1", "property": "electric field gradients and quadrupole couplings", "method": {"name": "r²SCAN", "program": "dft", "known_error": "In our tests on 74 crystals, none a known magnet or with a U, 83 quadrupole couplings lay typically 10% from the measured ones, but small ones can be far off, and in four salts with nearly degenerate d orbitals Fe's Mössbauer splittings were mostly 1.6 to 3 times too large."}, "notes": ["The gradients are for atoms at rest. Vzz is the tensor's principal value of largest size. A coupling is the size of eQVzz/h, for the isotope's tabulated quadrupole moment Q (Stone, IAEA, INDC(NDS)-0833, 2021). A site's number counts its element's sites in the structure's order.", "The gradients are those of the magnetic state, whose order, uneven filling of the orbitals or slight distortion can give a site a gradient or an asymmetry that the structure's symmetry forbids. Where it makes a site's atoms differ, the largest is given. An NQR line leaves out the hyperfine field of that order, which would split it."], "caution": "Some of these results are doubtful; see the notes after them.", "structure": {"cell": {"a": 4.579, "c": 5.586}, "sites": [["Ti", "1a", 0, 0, 0], ["Ti", "2d", "1/3", "2/3", 0.3082], ["Nb", "2d", "1/3", "2/3", 0.8117], ["Ga", "1b", 0, 0, 0.5]], "relaxed_in": "r²SCAN", "starting_structure": "a calculated one from the Alexandria database"}, "values": {"sites": {"Ti1": {"Vzz_1e21_V_per_m2": 2.0, "asymmetry": 0.0, "isotope": "49Ti", "quadrupole_coupling_size_MHz": 12.0, "highest_NQR_line_MHz": 2.56}, "Ti2": {"Vzz_1e21_V_per_m2": -0.88, "asymmetry": 0.0, "isotope": "49Ti", "quadrupole_coupling_size_MHz": 5.28, "highest_NQR_line_MHz": 1.13}, "Nb": {"Vzz_1e21_V_per_m2": -0.7, "asymmetry": 0.0, "isotope": "93Nb", "quadrupole_coupling_size_MHz": 5.45, "highest_NQR_line_MHz": 0.908}, "Ga": {"Vzz_1e21_V_per_m2": -1.86, "asymmetry": 0.0, "Vzz_axis": "along c (towards a neighbouring Ti)", "isotope": "69Ga", "quadrupole_coupling_size_MHz": 7.7, "highest_NQR_line_MHz": 3.85}}}, "ground_state": {"method": "r²SCAN", "program": "dft", "energy_above_hull_meV_per_atom": 84, "magnetic_order": "antiferromagnetic"}, "notes_on_the_results": {"notes": ["By Löwdin's projections, Ga's p orbital along the axis of Vzz holds 0.95 electrons, and the two across it 0.93 each on average. These counts move charge from anions to cations, so they compare only between sites with like neighbours, and to about 0.03 electron. In our tests an imbalance of under 0.2 electron followed the gradient poorly.", "At Ti1, Ti2 and Nb, a coarser mesh of k-points may change the gradient by up to a quarter, or by 0.04 × 10²¹ V/m² where it is small.", "The remaining notes are on the crystal's structure and ground state.", "Only some starts reach its moments, and DFT often gives such a metal moments that the real one lacks, so this one's may not be real."]}, "run_times": {"this_property": ["r²SCAN single point with electric field gradients, 2 runs (12 atoms, spin-polarised): 27 s (605 k-points) and 56 s (1,125 k-points) on 16 vCPUs (Intel Xeon).", "r²SCAN single point (12 atoms, 576 k-points, spin-polarised): 37 s on 16 vCPUs (Intel Xeon).", "Together these used 32 vCPU-minutes."]}}